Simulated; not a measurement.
{"formula": "ScIr2Al", "space_group": "P4/mmm", "property": "plasma frequency and Fermi velocity", "method": {"name": "r²SCAN", "program": "The DFT code and BoltzTraP2 26.3.1", "known_error": "In our tests on 28 metals, its plasma frequencies missed the measured ones by 13% in the median and were mostly too high, most of all in the magnets Fe and FeSn, at 1.7 and 2.6 times the measured."}, "caution": "Some of these results are doubtful; see the notes after them.", "values": {"plasma_frequency_eV": null, "rms_fermi_velocity_1e5_m_per_s": null, "resistivity_times_mean_free_path_1e-16_ohm_m2": null}, "structure": {"cell": {"a": 3.109, "c": 6.19}, "sites": [["Sc", "1a", 0, 0, 0], ["Ir", "2h", 0.5, 0.5, 0.2663], ["Al", "1b", 0, 0, 0.5]], "relaxed_in": "r²SCAN", "starting_structure": "a calculated one from the Open Quantum Materials Database"}, "ground_state": {"method": "r²SCAN", "program": "dft", "energy_above_hull_meV_per_atom": 28, "magnetic_order": "none"}, "notes_on_the_results": {"notes": ["The sums over the Fermi surface are at 300 K, without spin–orbit coupling. The plasma frequency is Drude's, unscreened. All electrons are taken to have one mean free path λ, which isn't calculated. Correlations that make electrons heavier are left out. The figures below failed a check, so they are only a guide, and aren't given as values.", "The plasma frequency is 4.09 eV in the ab plane and 1.87 along c, with a root mean square of 3.51. The root-mean-square velocity is 6.05 × 10⁵ m/s. On their own k-mesh, these sums have 0.19 states per eV and atom at the Fermi level.", "The resistivity times λ is 23.1 × 10⁻¹⁶ Ω m² in the ab plane and 63.7 along c, with a harmonic mean of 29.4.", "These figures fail our check of the slopes at some points, where the interpolated ones are about 7% too shallow.", "The remaining notes are on the crystal's structure and ground state.", "The crystal lies 28 meV per atom above another structure of this formula, one from the Materials Project in space group Fm-3m."]}, "run_times": {"this_property": ["r²SCAN single point with band energies, 8 runs (4 atoms, 810 k-points): from 10 s (bands at 126 k-points) to 14 s (bands at 752 k-points) on 4 vCPUs (Intel Xeon), summing to 95 s.", "r²SCAN single point with band energies, 10 runs (4 atoms, 810 k-points): from 9 s (bands at 1,819 k-points) to 29 s (bands at 2,485 k-points) on 16 vCPUs (Intel Xeon), summing to 2.5 min.", "BoltzTraP2, band interpolation and Boltzmann transport, 4 runs (4 atoms): from 7 s (4 bands, 126 irreducible k-points) to 32 s (6 bands, 2,024 irreducible k-points) on 4 vCPUs (AMD EPYC), summing to 64 s.", "BoltzTraP2, band interpolation and Boltzmann transport, 2 runs (4 atoms, 6 bands): 2.3 min (5,456 irreducible k-points) and 15 min (14,911 irreducible k-points) on 32 vCPUs (AMD EPYC).", "Together these used 10 vCPU-hours."]}}